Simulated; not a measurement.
{"formula": "Ta4W5", "space_group": "P-3m1", "property": "relaxed structure and formation energy", "method": {"name": "r²SCAN", "program": "dft", "known_error": "On alloys and other crystals with few anions or none in our tests, it missed measured formation enthalpies by 0.05 eV per atom and volumes by 1.5% on average. Its competing phases and elements may have used one too. Put on one zero, their energies agreed within 0.13 meV per atom in nine of ten, but about one magnetic run in fifty ended in another state."}, "notes": ["A learned potential took the relaxation's first steps, and DFT finished it. No distortion of lower symmetry was looked for, except any that an order of spins or orbitals brings, so the crystal may be unstable against one.", "The values with spin–orbit coupling rest on a further run, with no atom moved. All the others leave it out.", "The hull is built from a list of measured and predicted phases of these elements, in the same method. Most of those were relaxed by a learned potential and then loosely by DFT, which in a few left the potential's cell as it was.", "In our tests the cohesive energies of 22 transition metals missed by 0.4 eV per atom on average, and a compound carries its elements' errors in proportion.", "The states at the Fermi level are averaged over about 0.1 eV.", "A label such as Ta1 counts that element's sites, in the structure's order.", "The formation energy is relative to bcc Ta and bcc W."], "caution": "Some of these results are doubtful; see the notes after them.", "structure": {"cell": {"a": 4.555, "c": 8.36}, "sites": [["Ta", "2c", 0, 0, 0.3295], ["Ta", "2d", "1/3", "2/3", 0.1109], ["W", "1a", 0, 0, 0], ["W", "2d", "1/3", "2/3", 0.4513], ["W", "2d", "1/3", "2/3", 0.7737]], "relaxed_in": "r²SCAN", "before_relaxation": {"source": "a guess, made by putting other elements into another crystal's structure, and relaxing or resizing it with learned potentials", "space_group": "P-3m1", "cell": {"a": 4.561, "c": 8.371}, "sites": [["Ta", "2c", 0, 0, 0.3314], ["Ta", "2d", "1/3", "2/3", 0.1123], ["W", "1a", 0, 0, 0], ["W", "2d", "1/3", "2/3", 0.4494], ["W", "2d", "1/3", "2/3", 0.7757]]}}, "values": {"formation_energy_eV_per_atom": -0.113, "energy_above_hull_meV_per_atom": 0, "cohesive_energy_eV_per_atom": 8.08, "band_gap_eV": 0.0, "states_at_fermi_level_per_eV_per_atom": 0.59, "unenhanced_sommerfeld_coefficient_mJ_per_K2_per_mol_of_atoms": 1.39, "density_g_per_cm3": 18.17, "volume_Å3_per_atom": 16.69, "magnetic_order": "none", "formation_energy_with_spin_orbit_eV_per_atom": -0.11, "band_gap_with_spin_orbit_eV": 0.0, "states_at_fermi_level_with_spin_orbit_per_eV_per_atom": 0.59, "dimensions_of_bonding": 3, "is_polar": false, "nearest_neighbours_Å": {"W–W": 2.7, "Ta–W": 2.75}, "neighbours": {"Ta1": "10 W (7 at 2.75 to 2.82 and 3 at 3.21 Å) and 4 Ta (1 at 2.85 and 3 at 3.20 Å)", "Ta2": "8 W at 2.79 to 2.85 Å and 6 Ta (3 at 3.20 and 3 at 3.22 Å)", "W1": "8 Ta (2 at 2.75 and 6 at 2.79 Å) and 6 W at 3.24 Å", "W2": "7 W (1 at 2.70, 3 at 2.75 and 3 at 3.23 Å) and 7 Ta (3 at 2.82, 1 at 2.85 and 3 at 3.21 Å)", "W3": "7 W (1 at 2.70, 3 at 3.23 and 3 at 3.24 Å) and 7 Ta (3 at 2.77, 3 at 2.80 and 1 at 2.82 Å)"}, "lowest_mixture_of_other_formulas": [{"formula": "Ta2W3", "space_group": "I4/mmm", "share_of_atoms": 0.556, "formation_energy_eV_per_atom": -0.117, "structure_is_from": "our own calculations"}, {"formula": "TaW", "space_group": "Imma", "share_of_atoms": 0.444, "formation_energy_eV_per_atom": -0.107, "structure_is_from": "OQMD"}], "energy_above_that_mixture_meV_per_atom": 0}, "notes_on_the_results": {"notes": ["Learned potentials relaxed some other structures of this formula and put them higher, and DFT didn't calculate them, so one may still be lower. The nearest is in space group I4/mmm, and is estimated to lie about 35 meV per atom higher.", "The relaxed crystal is itself among the listed phases, one built by analogy with a form of Ta₄Nb₂W₃.", "No lower state came from starting with parallel or opposed spins."]}, "run_times": {"relaxation_and_ground_state": ["The learned potential PET-MAD, first guess at the structure, which DFT may not use (9 atoms): 10 s on 4 vCPUs (AMD EPYC).", "r²SCAN single point, 9 runs (9 atoms): from 7 s (243 k-points, light settings) to 15 s (243 k-points, spin-polarised, light settings) on 4 vCPUs (AMD EPYC), summing to 95 s.", "r²SCAN single point, 3 runs (18 atoms, 144 k-points, spin-polarised, light settings): 8 to 16 s each on 16 vCPUs (AMD EPYC), summing to 33 s.", "r²SCAN relaxation, 2 runs (9 atoms): 8 s (320 k-points, 6 steps) and 12 s (726 k-points, 5 steps) on 16 vCPUs (AMD EPYC).", "r²SCAN single point with band energies (9 atoms, 375 k-points, bands at 208 k-points): 8 s on 16 vCPUs (AMD EPYC).", "r²SCAN single point with density of states (9 atoms, 196 k-points, 1,568-point k-mesh for the density of states): 7 s on 16 vCPUs (AMD EPYC).", "r²SCAN+SOC single point with density of states (9 atoms, 196 k-points, 1,568-point k-mesh for the density of states): 19 s on 16 vCPUs (AMD EPYC).", "Together these used 30 vCPU-minutes."]}}